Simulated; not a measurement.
{"material": "amorphous La₀.₈B₀.₂O₁.₅ on 4H-SiC", "family": "amorphous insulators on GaN and silicon carbide", "design": {"channel": "4H-SiC", "host": "La", "guest": "B", "share": 0.2, "nitrogen": 0}, "what": "one periodic stack of amorphous La₀.₈B₀.₂O₁.₅ and 4H-SiC(0001), with two interfaces", "formula": "La29B7C120H24O66Si120", "method": "Quenched from the melt with the learned potential PET-MAD, and partly relaxed in r²SCAN with the channel's inner planes held. The barriers use this stack's line-up, HSE06 edges for the channel, and dielectric-dependent PBE0 edges for the vibrating glass. The channel is two mirrored halves, whose backs are capped with hydrogen and face each other across a gap.", "check_against_measurements": {"summary": "Barriers for holes were compared with 18 photoemission values from three groups, mostly of simple oxides on GaN. A change of insulator within one group's values was 0.63 eV off, against 1.03 eV for predicting no change, but among the metal oxides alone it was hardly better than predicting no change. Barriers for electrons failed the same check (1.6 eV off, no better than no change), and oxynitrides, the interface's own dipole and the other properties are unchecked.", "properties": {"barrier for holes": {"bar": "missed, with an error in a change of 0.63 eV, where 0.5 was allowed and predicting no change gives 1.03", "least_change_taken_as_resolved": "0.65 eV"}}, "failed": {"barrier for electrons": "an error in a change of 1.63 eV, against a bar of 0.50 and 1.60 for predicting no change"}}, "caveats": ["The hybrid's gaps of these glasses can miss those of real films by about 2 eV either way. Silica's is 9.9 eV against a measured 8.9 (Afanas'ev and Stesmans, 2000), and MgO's barriers on GaN are 2.3 eV for holes and 0.1 for electrons, against a measured 1.2 and 2.8 (Supardan and colleagues, 2019)."], "caution": "Some of these results are doubtful; see the notes after them.", "quench_ps": 13.8, "barriers_ev": {"electrons": 0.398, "holes": 2.101}, "r2scan_gap_at_one_k_point_ev": 1.84, "largest_force_left_ev_angstrom": 0.103, "structure_from_learned_potential": {"lattice_angstrom": [[9.228, 5.328, 0.0], [-9.228, 5.328, 0.0], [0.0, 0.0, 45.232]], "sites_fractional": [["Si", 0.0028, 0.5046, 0.6069], ["Si", 0.1706, 0.8382, 0.606], ["Si", 0.0064, 0.0037, 0.6056], ["Si", 0.1647, 0.3354, 0.6064], ["Si", 0.3383, 0.6708, 0.6063], ["Si", 0.3359, 0.1716, 0.599], ["Si", 0.498, 0.5001, 0.6061], ["Si", 0.6694, 0.8362, 0.608], ["Si", 0.5019, 0.0057, 0.6064], ["Si", 0.669, 0.3348, 0.6074], ["Si", 0.8383, 0.6722, 0.6069], ["Si", 0.8332, 0.1638, 0.6064], ["C", 0.1701, 0.6703, 0.5925], ["C", 0.3353, 0.0026, 0.5908], ["C", 0.1681, 0.1719, 0.5909], ["C", 0.3327, 0.501, 0.592], ["C", 0.5039, 0.8384, 0.5926], ["C", 0.5048, 0.3379, 0.5912], ["C", 0.6675, 0.668, 0.5932], ["C", 0.8364, 0.9995, 0.5922], ["C", 0.6687, 0.169, 0.5923], ["C", 0.8352, 0.503, 0.5928], ["C", 0.0037, 0.8361, 0.5917], ["C", 0.9991, 0.335, 0.5924], ["Si", 0.1669, 0.667, 0.5507], ["Si", 0.3336, 0.9999, 0.5494], ["Si", 0.1664, 0.1676, 0.5494], ["Si", 0.333, 0.5003, 0.5504], ["Si", 0.5011, 0.8344, 0.5508], ["Si", 0.5013, 0.3344, 0.5496], ["Si", 0.6669, 0.6673, 0.551], ["Si", 0.8333, 0.9993, 0.5506], ["Si", 0.6673, 0.1671, 0.5506], ["Si", 0.8336, 0.5004, 0.5509], ["Si", 0.0001, 0.8332, 0.5503], ["Si", 0.9996, 0.3338, 0.5507], ["C", 0.1667, 0.5, 0.5364], ["C", 0.3333, 0.8333, 0.5364], ["C", 0.1667, 1.0, 0.5364], ["C", 0.3333, 0.3333, 0.5364], ["C", 0.5, 0.6667, 0.5364], ["C", 0.5, 0.1667, 0.5364], ["C", 0.6667, 0.5, 0.5364], ["C", 0.8333, 0.8333, 0.5364], ["C", 0.6667, 1.0, 0.5364], ["C", 0.8333, 0.3333, 0.5364], ["C", 0.0, 0.6667, 0.5364], ["C", 0.0, 0.1667, 0.5364], ["Si", 0.1667, 0.5, 0.4945], ["Si", 0.3333, 0.8333, 0.4945], ["Si", 0.1667, 1.0, 0.4945], ["Si", 0.3333, 0.3333, 0.4945], ["Si", 0.5, 0.6667, 0.4945], ["Si", 0.5, 0.1667, 0.4945], ["Si", 0.6667, 0.5, 0.4945], ["Si", 0.8333, 0.8333, 0.4945], ["Si", 0.6667, 1.0, 0.4945], ["Si", 0.8333, 0.3333, 0.4945], ["Si", 0.0, 0.6667, 0.4945], ["Si", 0.0, 0.1667, 0.4945], ["C", 0.1667, 0.6667, 0.4806], ["C", 0.3333, 0.0, 0.4806], ["C", 0.1667, 0.1667, 0.4806], ["C", 0.3333, 0.5, 0.4806], ["C", 0.5, 0.8333, 0.4806], ["C", 0.5, 0.3333, 0.4806], ["C", 0.6667, 0.6667, 0.4806], ["C", 0.8333, 0.0, 0.4806], ["C", 0.6667, 0.1667, 0.4806], ["C", 0.8333, 0.5, 0.4806], ["C", 0.0, 0.8333, 0.4806], ["C", 0.0, 0.3333, 0.4806], ["Si", 0.1667, 0.6667, 0.4388], ["Si", 0.3333, 0.0, 0.4388], ["Si", 0.1667, 0.1667, 0.4388], ["Si", 0.3333, 0.5, 0.4388], ["Si", 0.5, 0.8333, 0.4388], ["Si", 0.5, 0.3333, 0.4388], ["Si", 0.6667, 0.6667, 0.4388], ["Si", 0.8333, 0.0, 0.4388], ["Si", 0.6667, 0.1667, 0.4388], ["Si", 0.8333, 0.5, 0.4388], ["Si", 0.0, 0.8333, 0.4388], ["Si", 0.0, 0.3333, 0.4388], ["C", 1.0, 0.5, 0.4251], ["C", 0.1667, 0.8333, 0.4251], ["C", 0.0, 0.0, 0.4251], ["C", 0.1667, 0.3333, 0.4251], ["C", 0.3333, 0.6667, 0.4251], ["C", 0.3333, 0.1667, 0.4251], ["C", 0.5, 0.5, 0.4251], ["C", 0.6667, 0.8333, 0.4251], ["C", 0.5, 1.0, 0.4251], ["C", 0.6667, 0.3333, 0.4251], ["C", 0.8333, 0.6667, 0.4251], ["C", 0.8333, 0.1667, 0.4251], ["Si", 1.0, 0.5, 0.3832], ["Si", 0.1667, 0.8333, 0.3832], ["Si", 0.0, 0.0, 0.3832], ["Si", 0.1667, 0.3333, 0.3832], ["Si", 0.3333, 0.6667, 0.3832], ["Si", 0.3333, 0.1667, 0.3832], ["Si", 0.5, 0.5, 0.3832], ["Si", 0.6667, 0.8333, 0.3832], ["Si", 0.5, 1.0, 0.3832], ["Si", 0.6667, 0.3333, 0.3832], ["Si", 0.8333, 0.6667, 0.3832], ["Si", 0.8333, 0.1667, 0.3832], ["C", 0.1667, 0.6667, 0.3693], ["C", 0.3333, 0.0, 0.3693], ["C", 0.1667, 0.1667, 0.3693], ["C", 0.3333, 0.5, 0.3693], ["C", 0.5, 0.8333, 0.3693], ["C", 0.5, 0.3333, 0.3693], ["C", 0.6667, 0.6667, 0.3693], ["C", 0.8333, 0.0, 0.3693], ["C", 0.6667, 0.1667, 0.3693], ["C", 0.8333, 0.5, 0.3693], ["C", 0.0, 0.8333, 0.3693], ["C", 0.0, 0.3333, 0.3693], ["H", 0.1667, 0.6667, 0.3456], ["H", 0.3333, 0.0, 0.3456], ["H", 0.1667, 0.1667, 0.3456], ["H", 0.3333, 0.5, 0.3456], ["H", 0.5, 0.8333, 0.3456], ["H", 0.5, 0.3333, 0.3456], ["H", 0.6667, 0.6667, 0.3456], ["H", 0.8333, 0.0, 0.3456], ["H", 0.6667, 0.1667, 0.3456], ["H", 0.8333, 0.5, 0.3456], ["H", 0.0, 0.8333, 0.3456], ["H", 0.0, 0.3333, 0.3456], ["Si", 0.0035, 0.5016, 0.9995], ["Si", 0.1661, 0.8322, 0.0017], ["Si", 0.0022, 0.001, 0.002], ["Si", 0.1646, 0.3337, 0.9987], ["Si", 0.3334, 0.675, 0.0035], ["Si", 0.3288, 0.1648, 0.0035], ["Si", 0.4975, 0.5019, 0.9964], ["Si", 0.6651, 0.8346, 0.9992], ["Si", 0.4942, 0.9989, 0.0025], ["Si", 0.6621, 0.3337, 0.9986], ["Si", 0.8319, 0.663, 0.9987], ["Si", 0.8316, 0.167, 0.9971], ["C", 0.1642, 0.6673, 0.0158], ["C", 0.3298, 0.9997, 0.0161], ["C", 0.1649, 0.1693, 0.0152], ["C", 0.3323, 0.5027, 0.0123], ["C", 0.5029, 0.8371, 0.0157], ["C", 0.4968, 0.3353, 0.013], ["C", 0.6648, 0.6658, 0.0123], ["C", 0.8337, 0.0014, 0.0127], ["C", 0.6649, 0.167, 0.0124], ["C", 0.8324, 0.4977, 0.0131], ["C", 0.9983, 0.8316, 0.0135], ["C", 0.9979, 0.3316, 0.0128], ["Si", 0.1656, 0.6664, 0.0566], ["Si", 0.3327, 0.9998, 0.0569], ["Si", 0.166, 0.1676, 0.0565], ["Si", 0.3334, 0.5001, 0.0551], ["Si", 0.5011, 0.8341, 0.0566], ["Si", 0.5002, 0.3348, 0.0553], ["Si", 0.6659, 0.666, 0.0547], ["Si", 0.8332, 0.0006, 0.0552], ["Si", 0.6672, 0.1673, 0.0551], ["Si", 0.8331, 0.4994, 0.0551], ["Si", 0.9993, 0.8324, 0.0557], ["Si", 0.9993, 0.3326, 0.055], ["C", 0.1667, 0.5, 0.0695], ["C", 0.3333, 0.8333, 0.0695], ["C", 0.1667, 1.0, 0.0695], ["C", 0.3333, 0.3333, 0.0695], ["C", 0.5, 0.6667, 0.0695], ["C", 0.5, 0.1667, 0.0695], ["C", 0.6667, 0.5, 0.0695], ["C", 0.8333, 0.8333, 0.0695], ["C", 0.6667, 1.0, 0.0695], ["C", 0.8333, 0.3333, 0.0695], ["C", 0.0, 0.6667, 0.0695], ["C", 0.0, 0.1667, 0.0695], ["Si", 0.1667, 0.5, 0.1113], ["Si", 0.3333, 0.8333, 0.1113], ["Si", 0.1667, 1.0, 0.1113], ["Si", 0.3333, 0.3333, 0.1113], ["Si", 0.5, 0.6667, 0.1113], ["Si", 0.5, 0.1667, 0.1113], ["Si", 0.6667, 0.5, 0.1113], ["Si", 0.8333, 0.8333, 0.1113], ["Si", 0.6667, 1.0, 0.1113], ["Si", 0.8333, 0.3333, 0.1113], ["Si", 0.0, 0.6667, 0.1113], ["Si", 0.0, 0.1667, 0.1113], ["C", 0.1667, 0.6667, 0.1253], ["C", 0.3333, 0.0, 0.1253], ["C", 0.1667, 0.1667, 0.1253], ["C", 0.3333, 0.5, 0.1253], ["C", 0.5, 0.8333, 0.1253], ["C", 0.5, 0.3333, 0.1253], ["C", 0.6667, 0.6667, 0.1253], ["C", 0.8333, 0.0, 0.1253], ["C", 0.6667, 0.1667, 0.1253], ["C", 0.8333, 0.5, 0.1253], ["C", 0.0, 0.8333, 0.1253], ["C", 0.0, 0.3333, 0.1253], ["Si", 0.1667, 0.6667, 0.167], ["Si", 0.3333, 0.0, 0.167], ["Si", 0.1667, 0.1667, 0.167], ["Si", 0.3333, 0.5, 0.167], ["Si", 0.5, 0.8333, 0.167], ["Si", 0.5, 0.3333, 0.167], ["Si", 0.6667, 0.6667, 0.167], ["Si", 0.8333, 0.0, 0.167], ["Si", 0.6667, 0.1667, 0.167], ["Si", 0.8333, 0.5, 0.167], ["Si", 0.0, 0.8333, 0.167], ["Si", 0.0, 0.3333, 0.167], ["C", 1.0, 0.5, 0.1808], ["C", 0.1667, 0.8333, 0.1808], ["C", 0.0, 0.0, 0.1808], ["C", 0.1667, 0.3333, 0.1808], ["C", 0.3333, 0.6667, 0.1808], ["C", 0.3333, 0.1667, 0.1808], ["C", 0.5, 0.5, 0.1808], ["C", 0.6667, 0.8333, 0.1808], ["C", 0.5, 1.0, 0.1808], ["C", 0.6667, 0.3333, 0.1808], ["C", 0.8333, 0.6667, 0.1808], ["C", 0.8333, 0.1667, 0.1808], ["Si", 1.0, 0.5, 0.2227], ["Si", 0.1667, 0.8333, 0.2227], ["Si", 0.0, 0.0, 0.2227], ["Si", 0.1667, 0.3333, 0.2227], ["Si", 0.3333, 0.6667, 0.2227], ["Si", 0.3333, 0.1667, 0.2227], ["Si", 0.5, 0.5, 0.2227], ["Si", 0.6667, 0.8333, 0.2227], ["Si", 0.5, 1.0, 0.2227], ["Si", 0.6667, 0.3333, 0.2227], ["Si", 0.8333, 0.6667, 0.2227], ["Si", 0.8333, 0.1667, 0.2227], ["C", 0.1667, 0.6667, 0.2366], ["C", 0.3333, 0.0, 0.2366], ["C", 0.1667, 0.1667, 0.2366], ["C", 0.3333, 0.5, 0.2366], ["C", 0.5, 0.8333, 0.2366], ["C", 0.5, 0.3333, 0.2366], ["C", 0.6667, 0.6667, 0.2366], ["C", 0.8333, 0.0, 0.2366], ["C", 0.6667, 0.1667, 0.2366], ["C", 0.8333, 0.5, 0.2366], ["C", 0.0, 0.8333, 0.2366], ["C", 0.0, 0.3333, 0.2366], ["H", 0.1667, 0.6667, 0.2603], ["H", 0.3333, 0.0, 0.2603], ["H", 0.1667, 0.1667, 0.2603], ["H", 0.3333, 0.5, 0.2603], ["H", 0.5, 0.8333, 0.2603], ["H", 0.5, 0.3333, 0.2603], ["H", 0.6667, 0.6667, 0.2603], ["H", 0.8333, 0.0, 0.2603], ["H", 0.6667, 0.1667, 0.2603], ["H", 0.8333, 0.5, 0.2603], ["H", 0.0, 0.8333, 0.2603], ["H", 0.0, 0.3333, 0.2603], ["O", 0.4723, 0.1546, 0.7731], ["O", 0.288, 0.7738, 0.8649], ["La", 0.2436, 0.9912, 0.7397], ["La", 0.33, 0.1091, 0.6658], ["O", 0.388, 0.0436, 0.8209], ["La", 0.7754, 0.9857, 0.8524], ["O", 0.3033, 0.1431, 0.9669], ["O", 0.6358, 0.2235, 0.9081], ["O", 0.0953, 0.4109, 0.7946], ["O", 0.6235, 0.6289, 0.8177], ["O", 0.1308, 0.9805, 0.6966], ["La", 0.2111, 0.6015, 0.7411], ["O", 0.8106, 0.95, 0.8023], ["O", 0.0076, 0.5127, 0.6431], ["La", 0.667, 0.511, 0.6763], ["O", 0.8268, 0.1619, 0.9606], ["O", 0.6731, 0.8396, 0.6442], ["O", 0.6579, 0.3336, 0.6429], ["O", 0.0333, 0.0175, 0.6408], ["O", 0.8238, 0.4324, 0.7011], ["La", 0.1738, 0.7607, 0.8181], ["B", 0.3228, 0.8382, 0.9559], ["O", 0.1667, 0.3267, 0.9624], ["La", 0.5819, 0.2, 0.8584], ["La", 0.7125, 0.7123, 0.9272], ["O", 0.2677, 0.372, 0.8211], ["O", 0.0071, 0.3843, 0.9065], ["O", 0.946, 0.6485, 0.7969], ["B", 0.4174, 0.0357, 0.7915], ["O", 0.6184, 0.4929, 0.8898], ["La", 0.8501, 0.4553, 0.9292], ["O", 0.3313, 0.8291, 0.9249], ["O", 0.3512, 0.6725, 0.6419], ["O", 0.4571, 0.975, 0.9666], ["O", 0.8518, 0.6862, 0.6429], ["La", 0.9309, 0.3202, 0.6767], ["La", 0.8633, 0.6951, 0.7523], ["O", 0.611, 0.6451, 0.751], ["O", 0.0152, 0.1365, 0.8618], ["O", 0.1776, 0.0775, 0.9229], ["La", 0.3119, 0.4883, 0.6759], ["O", 0.4791, 0.775, 0.8378], ["La", 0.0593, 0.3757, 0.8579], ["B", 0.433, 0.8353, 0.8594], ["O", 0.0736, 0.8619, 0.8484], ["O", 0.3706, 0.8977, 0.7799], ["La", 0.4635, 0.5493, 0.8631], ["La", 0.9993, 0.1693, 0.9233], ["La", 0.5221, 0.4272, 0.787], ["La", 0.5709, 0.796, 0.7879], ["La", 0.8305, 0.628, 0.8492], ["O", 0.4205, 0.0199, 0.7045], ["La", 0.8432, 0.3875, 0.7972], ["La", 0.2722, 0.5436, 0.9299], ["La", 0.1574, 0.8608, 0.899], ["O", 0.6616, 0.3922, 0.8239], ["La", 0.4936, 0.8685, 0.6789], ["O", 0.0344, 0.0118, 0.9652], ["B", 0.7908, 0.0839, 0.7309], ["O", 0.6599, 0.841, 0.9633], ["O", 0.8541, 0.7233, 0.7024], ["O", 0.191, 0.8377, 0.9653], ["O", 0.7956, 0.9587, 0.9048], ["O", 0.1552, 0.3283, 0.6424], ["O", 0.8285, 0.1498, 0.6419], ["O", 0.835, 0.6565, 0.9628], ["O", 0.4859, 0.0135, 0.6419], ["O", 0.9209, 0.6831, 0.9001], ["B", 0.5508, 0.6877, 0.7284], ["O", 0.4838, 0.4809, 0.6418], ["O", 0.5504, 0.6559, 0.6993], ["O", 0.1858, 0.8572, 0.6416], ["O", 0.3469, 0.5479, 0.7826], ["O", 0.7903, 0.1694, 0.7545], ["O", 0.8083, 0.2084, 0.8366], ["O", 0.0247, 0.5106, 0.9639], ["O", 0.3348, 0.713, 0.9682], ["O", 0.5401, 0.9614, 0.8723], ["O", 0.4914, 0.5019, 0.9597], ["O", 0.0947, 0.7389, 0.7382], ["La", 0.8776, 0.9252, 0.678], ["La", 0.9861, 0.1355, 0.7768], ["O", 0.265, 0.3955, 0.8906], ["O", 0.4634, 0.303, 0.7008], ["O", 0.732, 0.0876, 0.7043], ["La", 0.0531, 0.7087, 0.6797], ["B", 0.2381, 0.4463, 0.7995], ["B", 0.1711, 0.0704, 0.9526], ["O", 0.4872, 0.7674, 0.737], ["O", 0.9806, 0.5319, 0.8437], ["O", 0.127, 0.3912, 0.7147], ["O", 0.6484, 0.3335, 0.9627], ["La", 0.6222, 0.2386, 0.7251], ["O", 0.4995, 0.6891, 0.9038], ["O", 0.3587, 0.1527, 0.8762], ["O", 0.1453, 0.0589, 0.7827], ["La", 0.4584, 0.2897, 0.9235], ["La", 0.6028, 0.9842, 0.9259], ["La", 0.2001, 0.1128, 0.8389], ["O", 0.2575, 0.6784, 0.6949], ["O", 0.8613, 0.0056, 0.7341], ["O", 0.7139, 0.4428, 0.7614]]}, "structure_after_r2scan": {"lattice_angstrom": [[9.228, 5.328, 0.0], [-9.228, 5.328, 0.0], [0.0, 0.0, 45.232]], "sites_fractional": [["Si", 0.0013, 0.5012, 0.6069], ["Si", 0.168, 0.834, 0.6059], ["Si", 0.0046, 0.0006, 0.6058], ["Si", 0.1646, 0.3348, 0.6061], ["Si", 0.3381, 0.6682, 0.6064], ["Si", 0.3347, 0.1696, 0.5952], ["Si", 0.4976, 0.4981, 0.606], ["Si", 0.6696, 0.8345, 0.6078], ["Si", 0.5032, 0.0028, 0.6061], ["Si", 0.6678, 0.3306, 0.6068], ["Si", 0.837, 0.6694, 0.607], ["Si", 0.8327, 0.1621, 0.6059], ["C", 0.1694, 0.6678, 0.5927], ["C", 0.3347, 0.0012, 0.5914], ["C", 0.1674, 0.1697, 0.5912], ["C", 0.3329, 0.4994, 0.5919], ["C", 0.5033, 0.8361, 0.5925], ["C", 0.5033, 0.3351, 0.5911], ["C", 0.6668, 0.6659, 0.5933], ["C", 0.8363, 0.9981, 0.592], ["C", 0.6681, 0.1665, 0.5919], ["C", 0.8339, 0.5005, 0.593], ["C", 0.0024, 0.8338, 0.5918], ["C", 0.9989, 0.3333, 0.5923], ["Si", 0.1665, 0.6662, 0.5508], ["Si", 0.3335, 0.9991, 0.549], ["Si", 0.1655, 0.1672, 0.549], ["Si", 0.333, 0.5004, 0.5505], ["Si", 0.5015, 0.834, 0.5508], ["Si", 0.5017, 0.3347, 0.549], ["Si", 0.6667, 0.667, 0.5511], ["Si", 0.8331, 0.9987, 0.5506], ["Si", 0.6676, 0.1666, 0.5505], ["Si", 0.8337, 0.4999, 0.551], ["Si", 0.9994, 0.8323, 0.5504], ["Si", 0.9997, 0.3339, 0.5507], ["C", 0.1667, 0.5, 0.5364], ["C", 0.3333, 0.8333, 0.5364], ["C", 0.1667, 1.0, 0.5364], ["C", 0.3333, 0.3333, 0.5364], ["C", 0.5, 0.6667, 0.5364], ["C", 0.5, 0.1667, 0.5364], ["C", 0.6667, 0.5, 0.5364], ["C", 0.8333, 0.8333, 0.5364], ["C", 0.6667, 1.0, 0.5364], ["C", 0.8333, 0.3333, 0.5364], ["C", 0.0, 0.6667, 0.5364], ["C", 0.0, 0.1667, 0.5364], ["Si", 0.1667, 0.5, 0.4945], ["Si", 0.3333, 0.8333, 0.4945], ["Si", 0.1667, 1.0, 0.4945], ["Si", 0.3333, 0.3333, 0.4945], ["Si", 0.5, 0.6667, 0.4945], ["Si", 0.5, 0.1667, 0.4945], ["Si", 0.6667, 0.5, 0.4945], ["Si", 0.8333, 0.8333, 0.4945], ["Si", 0.6667, 1.0, 0.4945], ["Si", 0.8333, 0.3333, 0.4945], ["Si", 0.0, 0.6667, 0.4945], ["Si", 0.0, 0.1667, 0.4945], ["C", 0.1667, 0.6667, 0.4806], ["C", 0.3333, 0.0, 0.4806], ["C", 0.1667, 0.1667, 0.4806], ["C", 0.3333, 0.5, 0.4806], ["C", 0.5, 0.8333, 0.4806], ["C", 0.5, 0.3333, 0.4806], ["C", 0.6667, 0.6667, 0.4806], ["C", 0.8333, 0.0, 0.4806], ["C", 0.6667, 0.1667, 0.4806], ["C", 0.8333, 0.5, 0.4806], ["C", 0.0, 0.8333, 0.4806], ["C", 0.0, 0.3333, 0.4806], ["Si", 0.1667, 0.6667, 0.4388], ["Si", 0.3333, 0.0, 0.4388], ["Si", 0.1667, 0.1667, 0.4388], ["Si", 0.3333, 0.5, 0.4388], ["Si", 0.5, 0.8333, 0.4388], ["Si", 0.5, 0.3333, 0.4388], ["Si", 0.6667, 0.6667, 0.4388], ["Si", 0.8333, 0.0, 0.4388], ["Si", 0.6667, 0.1667, 0.4388], ["Si", 0.8333, 0.5, 0.4388], ["Si", 0.0, 0.8333, 0.4388], ["Si", 0.0, 0.3333, 0.4388], ["C", 1.0, 0.5, 0.4251], ["C", 0.1667, 0.8333, 0.4251], ["C", 0.0, 0.0, 0.4251], ["C", 0.1667, 0.3333, 0.4251], ["C", 0.3333, 0.6667, 0.4251], ["C", 0.3333, 0.1667, 0.4251], ["C", 0.5, 0.5, 0.4251], ["C", 0.6667, 0.8333, 0.4251], ["C", 0.5, 1.0, 0.4251], ["C", 0.6667, 0.3333, 0.4251], ["C", 0.8333, 0.6667, 0.4251], ["C", 0.8333, 0.1667, 0.4251], ["Si", 1.0, 0.5, 0.3832], ["Si", 0.1667, 0.8333, 0.3832], ["Si", 0.0, 0.0, 0.3832], ["Si", 0.1667, 0.3333, 0.3832], ["Si", 0.3333, 0.6667, 0.3832], ["Si", 0.3333, 0.1667, 0.3832], ["Si", 0.5, 0.5, 0.3832], ["Si", 0.6667, 0.8333, 0.3832], ["Si", 0.5, 1.0, 0.3832], ["Si", 0.6667, 0.3333, 0.3832], ["Si", 0.8333, 0.6667, 0.3832], ["Si", 0.8333, 0.1667, 0.3832], ["C", 0.1667, 0.6667, 0.3693], ["C", 0.3333, 0.0, 0.3693], ["C", 0.1667, 0.1667, 0.3693], ["C", 0.3333, 0.5, 0.3693], ["C", 0.5, 0.8333, 0.3693], ["C", 0.5, 0.3333, 0.3693], ["C", 0.6667, 0.6667, 0.3693], ["C", 0.8333, 0.0, 0.3693], ["C", 0.6667, 0.1667, 0.3693], ["C", 0.8333, 0.5, 0.3693], ["C", 0.0, 0.8333, 0.3693], ["C", 0.0, 0.3333, 0.3693], ["H", 0.1667, 0.6667, 0.3456], ["H", 0.3333, 0.0, 0.3456], ["H", 0.1667, 0.1667, 0.3456], ["H", 0.3333, 0.5, 0.3456], ["H", 0.5, 0.8333, 0.3456], ["H", 0.5, 0.3333, 0.3456], ["H", 0.6667, 0.6667, 0.3456], ["H", 0.8333, 0.0, 0.3456], ["H", 0.6667, 0.1667, 0.3456], ["H", 0.8333, 0.5, 0.3456], ["H", 0.0, 0.8333, 0.3456], ["H", 0.0, 0.3333, 0.3456], ["Si", 0.0032, 0.4997, 0.9997], ["Si", 0.166, 0.8305, 0.0018], ["Si", 0.002, 0.9988, 0.0023], ["Si", 0.164, 0.3311, 0.999], ["Si", 0.3328, 0.6726, 0.0035], ["Si", 0.3286, 0.1628, 0.0036], ["Si", 0.4969, 0.4996, 0.9966], ["Si", 0.6647, 0.8321, 0.9993], ["Si", 0.4941, 0.9969, 0.0024], ["Si", 0.6613, 0.3316, 0.9986], ["Si", 0.8321, 0.6614, 0.9989], ["Si", 0.8314, 0.165, 0.9971], ["C", 0.1638, 0.6655, 0.0159], ["C", 0.3302, 0.9983, 0.0161], ["C", 0.1648, 0.1673, 0.0153], ["C", 0.3318, 0.5008, 0.0123], ["C", 0.5024, 0.8351, 0.0156], ["C", 0.4963, 0.3334, 0.013], ["C", 0.6647, 0.664, 0.0124], ["C", 0.8335, 0.9995, 0.0126], ["C", 0.6646, 0.1652, 0.0124], ["C", 0.832, 0.4959, 0.0131], ["C", 0.9983, 0.83, 0.0138], ["C", 0.9976, 0.3299, 0.0129], ["Si", 0.1654, 0.6661, 0.0566], ["Si", 0.3327, 0.9994, 0.0569], ["Si", 0.166, 0.1673, 0.0564], ["Si", 0.3332, 0.4998, 0.0551], ["Si", 0.5011, 0.8338, 0.0565], ["Si", 0.4999, 0.3342, 0.0553], ["Si", 0.6658, 0.6656, 0.0547], ["Si", 0.8333, 0.0002, 0.0551], ["Si", 0.667, 0.1668, 0.055], ["Si", 0.833, 0.4989, 0.055], ["Si", 0.9994, 0.832, 0.0557], ["Si", 0.9992, 0.3322, 0.0549], ["C", 0.1667, 0.5, 0.0695], ["C", 0.3333, 0.8333, 0.0695], ["C", 0.1667, 1.0, 0.0695], ["C", 0.3333, 0.3333, 0.0695], ["C", 0.5, 0.6667, 0.0695], ["C", 0.5, 0.1667, 0.0695], ["C", 0.6667, 0.5, 0.0695], ["C", 0.8333, 0.8333, 0.0695], ["C", 0.6667, 1.0, 0.0695], ["C", 0.8333, 0.3333, 0.0695], ["C", 0.0, 0.6667, 0.0695], ["C", 0.0, 0.1667, 0.0695], ["Si", 0.1667, 0.5, 0.1113], ["Si", 0.3333, 0.8333, 0.1113], ["Si", 0.1667, 1.0, 0.1113], ["Si", 0.3333, 0.3333, 0.1113], ["Si", 0.5, 0.6667, 0.1113], ["Si", 0.5, 0.1667, 0.1113], ["Si", 0.6667, 0.5, 0.1113], ["Si", 0.8333, 0.8333, 0.1113], ["Si", 0.6667, 1.0, 0.1113], ["Si", 0.8333, 0.3333, 0.1113], ["Si", 0.0, 0.6667, 0.1113], ["Si", 0.0, 0.1667, 0.1113], ["C", 0.1667, 0.6667, 0.1253], ["C", 0.3333, 0.0, 0.1253], ["C", 0.1667, 0.1667, 0.1253], ["C", 0.3333, 0.5, 0.1253], ["C", 0.5, 0.8333, 0.1253], ["C", 0.5, 0.3333, 0.1253], ["C", 0.6667, 0.6667, 0.1253], ["C", 0.8333, 0.0, 0.1253], ["C", 0.6667, 0.1667, 0.1253], ["C", 0.8333, 0.5, 0.1253], ["C", 0.0, 0.8333, 0.1253], ["C", 0.0, 0.3333, 0.1253], ["Si", 0.1667, 0.6667, 0.167], ["Si", 0.3333, 0.0, 0.167], ["Si", 0.1667, 0.1667, 0.167], ["Si", 0.3333, 0.5, 0.167], ["Si", 0.5, 0.8333, 0.167], ["Si", 0.5, 0.3333, 0.167], ["Si", 0.6667, 0.6667, 0.167], ["Si", 0.8333, 0.0, 0.167], ["Si", 0.6667, 0.1667, 0.167], ["Si", 0.8333, 0.5, 0.167], ["Si", 0.0, 0.8333, 0.167], ["Si", 0.0, 0.3333, 0.167], ["C", 1.0, 0.5, 0.1808], ["C", 0.1667, 0.8333, 0.1808], ["C", 0.0, 0.0, 0.1808], ["C", 0.1667, 0.3333, 0.1808], ["C", 0.3333, 0.6667, 0.1808], ["C", 0.3333, 0.1667, 0.1808], ["C", 0.5, 0.5, 0.1808], ["C", 0.6667, 0.8333, 0.1808], ["C", 0.5, 1.0, 0.1808], ["C", 0.6667, 0.3333, 0.1808], ["C", 0.8333, 0.6667, 0.1808], ["C", 0.8333, 0.1667, 0.1808], ["Si", 1.0, 0.5, 0.2227], ["Si", 0.1667, 0.8333, 0.2227], ["Si", 0.0, 0.0, 0.2227], ["Si", 0.1667, 0.3333, 0.2227], ["Si", 0.3333, 0.6667, 0.2227], ["Si", 0.3333, 0.1667, 0.2227], ["Si", 0.5, 0.5, 0.2227], ["Si", 0.6667, 0.8333, 0.2227], ["Si", 0.5, 1.0, 0.2227], ["Si", 0.6667, 0.3333, 0.2227], ["Si", 0.8333, 0.6667, 0.2227], ["Si", 0.8333, 0.1667, 0.2227], ["C", 0.1667, 0.6667, 0.2366], ["C", 0.3333, 0.0, 0.2366], ["C", 0.1667, 0.1667, 0.2366], ["C", 0.3333, 0.5, 0.2366], ["C", 0.5, 0.8333, 0.2366], ["C", 0.5, 0.3333, 0.2366], ["C", 0.6667, 0.6667, 0.2366], ["C", 0.8333, 0.0, 0.2366], ["C", 0.6667, 0.1667, 0.2366], ["C", 0.8333, 0.5, 0.2366], ["C", 0.0, 0.8333, 0.2366], ["C", 0.0, 0.3333, 0.2366], ["H", 0.1667, 0.6667, 0.2603], ["H", 0.3333, 0.0, 0.2603], ["H", 0.1667, 0.1667, 0.2603], ["H", 0.3333, 0.5, 0.2603], ["H", 0.5, 0.8333, 0.2603], ["H", 0.5, 0.3333, 0.2603], ["H", 0.6667, 0.6667, 0.2603], ["H", 0.8333, 0.0, 0.2603], ["H", 0.6667, 0.1667, 0.2603], ["H", 0.8333, 0.5, 0.2603], ["H", 0.0, 0.8333, 0.2603], ["H", 0.0, 0.3333, 0.2603], ["O", 0.4721, 0.1397, 0.773], ["O", 0.2845, 0.7523, 0.8655], ["La", 0.2458, 0.974, 0.7397], ["La", 0.3388, 0.1002, 0.6658], ["O", 0.3864, 0.0313, 0.821], ["La", 0.775, 0.9719, 0.8532], ["O", 0.3025, 0.1391, 0.967], ["O", 0.6332, 0.2093, 0.9083], ["O", 0.0961, 0.3922, 0.7948], ["O", 0.6255, 0.6142, 0.8186], ["O", 0.1385, 0.9696, 0.6963], ["La", 0.212, 0.5825, 0.7413], ["O", 0.8078, 0.9347, 0.8029], ["O", 0.0041, 0.5047, 0.6432], ["La", 0.6696, 0.4981, 0.6762], ["O", 0.8274, 0.1591, 0.9606], ["O", 0.6749, 0.8383, 0.644], ["O", 0.6484, 0.3231, 0.6421], ["O", 0.0322, 0.016, 0.641], ["O", 0.8215, 0.4124, 0.7006], ["La", 0.1754, 0.7483, 0.8182], ["B", 0.3218, 0.8342, 0.956], ["O", 0.1662, 0.3224, 0.9626], ["La", 0.5795, 0.1819, 0.8586], ["La", 0.7098, 0.7005, 0.928], ["O", 0.2685, 0.3555, 0.8219], ["O", 0.0104, 0.3757, 0.9066], ["O", 0.949, 0.6335, 0.797], ["B", 0.4176, 0.0219, 0.7918], ["O", 0.6165, 0.4818, 0.8906], ["La", 0.8477, 0.4401, 0.9297], ["O", 0.3308, 0.8235, 0.925], ["O", 0.353, 0.667, 0.642], ["O", 0.4567, 0.9714, 0.9665], ["O", 0.8494, 0.6823, 0.6432], ["La", 0.9359, 0.3077, 0.6764], ["La", 0.8661, 0.6822, 0.7527], ["O", 0.6122, 0.6296, 0.7509], ["O", 0.0155, 0.1237, 0.8621], ["O", 0.1753, 0.0602, 0.9232], ["La", 0.316, 0.479, 0.6759], ["O", 0.4751, 0.759, 0.8375], ["La", 0.0603, 0.3621, 0.8582], ["B", 0.4302, 0.8172, 0.8598], ["O", 0.0717, 0.8462, 0.8485], ["O", 0.375, 0.8839, 0.7807], ["La", 0.4617, 0.534, 0.8638], ["La", 0.0018, 0.1605, 0.9241], ["La", 0.5264, 0.4133, 0.7874], ["La", 0.5692, 0.7783, 0.7884], ["La", 0.8299, 0.6116, 0.8492], ["O", 0.4241, 0.0093, 0.7037], ["La", 0.8455, 0.3717, 0.7978], ["La", 0.2748, 0.5371, 0.9306], ["La", 0.1536, 0.8446, 0.8991], ["O", 0.6612, 0.3754, 0.8243], ["La", 0.4979, 0.8581, 0.6782], ["O", 0.0344, 0.0064, 0.9654], ["B", 0.7941, 0.064, 0.7304], ["O", 0.6584, 0.8351, 0.9634], ["O", 0.8597, 0.7089, 0.7029], ["O", 0.1912, 0.8359, 0.9653], ["O", 0.7974, 0.9496, 0.9056], ["O", 0.1557, 0.3266, 0.6422], ["O", 0.826, 0.1477, 0.6413], ["O", 0.8362, 0.6546, 0.9632], ["O", 0.4865, 0.0063, 0.6418], ["O", 0.9185, 0.6664, 0.9002], ["B", 0.5543, 0.6755, 0.7285], ["O", 0.4849, 0.4739, 0.6417], ["O", 0.5581, 0.6491, 0.6991], ["O", 0.1848, 0.8521, 0.6416], ["O", 0.3475, 0.528, 0.7827], ["O", 0.7922, 0.1499, 0.7536], ["O", 0.8073, 0.1944, 0.8377], ["O", 0.0237, 0.5075, 0.964], ["O", 0.3334, 0.7092, 0.9681], ["O", 0.5369, 0.9436, 0.8726], ["O", 0.4899, 0.4984, 0.9598], ["O", 0.0977, 0.7225, 0.7389], ["La", 0.877, 0.9076, 0.6778], ["La", 0.9859, 0.1155, 0.7769], ["O", 0.2707, 0.3805, 0.8932], ["O", 0.4704, 0.292, 0.7005], ["O", 0.7394, 0.0682, 0.7032], ["La", 0.0593, 0.6986, 0.6796], ["B", 0.2387, 0.4271, 0.7997], ["B", 0.1706, 0.0589, 0.953], ["O", 0.4881, 0.7522, 0.7374], ["O", 0.9806, 0.5153, 0.8433], ["O", 0.1323, 0.3752, 0.7146], ["O", 0.6474, 0.3308, 0.9627], ["La", 0.6261, 0.2225, 0.7254], ["O", 0.4994, 0.6799, 0.9034], ["O", 0.3586, 0.1415, 0.8761], ["O", 0.1445, 0.0384, 0.7821], ["La", 0.4537, 0.2791, 0.9231], ["La", 0.6021, 0.9737, 0.9264], ["La", 0.1995, 0.0975, 0.8392], ["O", 0.2592, 0.6629, 0.6952], ["O", 0.8611, 0.9823, 0.7343], ["O", 0.717, 0.427, 0.7616]]}, "definitions": "The barrier for holes is the channel's valence edge less the insulator's, and that for electrons is the insulator's conduction edge less the channel's. By our own rule, the glass's valence edge passes over one filled level for every 20 anions, which in oxides usually puts it 0.2 to 0.7 eV under the highest, and with nitrogen can put it further. Its conduction edge passes over up to as many empty levels that are spread over fewer than ten atoms.", "notes_on_the_results": {"known_limit": "Against 12 measured cases on GaN and SiC, ten of this method's conduction edges were within about 0.8 eV, as often high as low. MgO's was about 3 eV too low, and that of an oxide of Al and Ti 1.5 eV too high. So a change in the barrier for electrons between insulators was no better than predicting none. "}, "run_times": ["r²SCAN and HSE06 on the channel's crystal (8 atoms): 8 s on 16 vCPUs (Intel Xeon).", "melt, quench and vibrations of the glass with PET-MAD, 6 runs (100 atoms): 1,336 to 2,156 s each on 4 vCPUs (AMD EPYC).", "r²SCAN relaxation of the glass in the DFT code, 6 runs (100 atoms): 276 to 1,097 s each on 16 vCPUs (AMD EPYC, Intel Xeon).", "levels of the glass in the DFT code, once with HSE06 and twice with dielectric-dependent PBE0, 6 runs (100 atoms): 235 to 538 s each on 16 vCPUs (AMD EPYC, Intel Xeon).", "melt and quench of the insulator on the channel with PET-MAD, 10 runs (270 atoms): 1,146 to 1,769 s each on 16 vCPUs (AMD EPYC).", "r²SCAN relaxation of the stack in the DFT code, 10 runs (366 atoms): 271 to 1,052 s each on 16 vCPUs (AMD EPYC, Intel Xeon)."]}